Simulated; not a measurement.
{"formula": "Ti3Sn", "space_group": "Cmcm", "property": "magnetic ground state among collinear orders", "method": {"name": "r²SCAN", "program": "dft", "known_error": "On metals with no moment on V to Ni or in an f shell in our tests, it told rightly whether a magnet has a net moment or is an antiferromagnet in 4 of 7, gave moments to 7 of 18 that have no magnetic order, and made weak magnets' moments several times too large."}, "notes": ["The moments are spins alone, and a site's is that within a sphere whose radius is about 0.4 of its atom's shortest bond.", "A label such as Ti1 counts that element's sites, in the structure's order.", "The values with spin–orbit coupling rest on a further run, with no atom moved and the spins started along c. All the others leave it out.", "r²SCAN can give a metal moments that are too large, or that the real one lacks, and can choose the wrong order."], "caution": "Some of these results are doubtful; see the notes after them.", "values": {"magnetic_order": "antiferromagnetic", "kind_of_order_is_decided_in_this_method": true, "net_moment_μB_per_formula_unit": 0.0, "site_moments_μB": {"Ti1": [0.57, -0.57], "Ti2": [0.91, -0.91, 0.36, -0.36]}, "with_spin_orbit": {"sizes_of_spin_moments_μB": {"Ti": {"from": 0.36, "to": 0.9}}}, "without_it_on_the_same_k_points": {"sizes_of_spin_moments_μB": {"Ti": {"from": 0.36, "to": 0.9}}}, "list_of_orders": [{"order": "the ground state's order (spins opposed in none of the Ti2–Ti2 pairs at 2.77 Å, none at 2.82 Å, all of the Ti1–Ti2 pairs at 2.96 Å, all of the Ti2–Ti2 pairs at 2.96 Å and 3/4 of the Ti1–Ti2 pairs at 2.99 Å)", "energy_meV_per_magnetic_atom": -23}, {"order": "spins opposed in none of the Ti2–Ti2 pairs at 2.77 Å, all at 2.82 Å, none of the Ti1–Ti2 pairs at 2.96 Å, none of the Ti2–Ti2 pairs at 2.96 Å and all of the Ti1–Ti2 pairs at 2.99 Å", "energy_meV_per_magnetic_atom": -13.5}, {"order": "spins opposed in none of the Ti2–Ti2 pairs at 2.77 Å, none at 2.82 Å, all of the Ti1–Ti2 pairs at 2.96 Å, none of the Ti2–Ti2 pairs at 2.96 Å and half of the Ti1–Ti2 pairs at 2.99 Å (0.3 to 0.8 μB on Ti)", "energy_meV_per_magnetic_atom": -10.0}, {"order": "spins opposed in all of the Ti2–Ti2 pairs at 2.77 Å, none at 2.82 Å, half of the Ti1–Ti2 pairs at 2.96 Å, all of the Ti2–Ti2 pairs at 2.96 Å and half of the Ti1–Ti2 pairs at 2.99 Å (0.3 to 0.6 μB on Ti)", "energy_meV_per_magnetic_atom": -3.6}, {"order": "no moments", "energy_meV_per_magnetic_atom": 0}]}, "structure": {"cell": {"a": 5.736, "b": 10.628, "c": 4.739}, "sites": [["Ti", "4c", 0, 0.1826, 0.25], ["Ti", "8g", 0.2365, 0.9283, 0.25], ["Sn", "4c", 0, 0.6667, 0.25]], "relaxed_in": "r²SCAN", "starting_structure": "a calculated one from the Materials Project"}, "ground_state": {"method": "r²SCAN", "program": "dft", "energy_above_hull_meV_per_atom": 5}, "notes_on_the_results": {"notes": ["By their coarse meshes of k-points, the list's energies can be several meV off.", "The crystal lies 5 meV per atom above another structure of this formula, one built by analogy in space group Pm-3n.", "Spins are opposed in all of the Ti1–Ti2 pairs at 2.97 Å and in all at 3.02 Å.", "This is the lowest state found from 25 collinear starts. The list's distances and energies, per magnetic atom, are from rougher runs with fewer k-points, on the structure relaxed from parallel spins. With the two compared states relaxed and with the full k-points, this state lies 33 meV per magnetic atom below the state without moments. The list leaves out further states, from −4.0 up. The atoms that count as magnetic here are 2/3 of the Ti.", "In its magnetic order, a distortion strains the crystal by up to 0.9% and shifts atoms by up to 0.08 Å, which is averaged out in the structure that is given."]}}